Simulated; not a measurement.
{"series": "Competing phases: rutile TiO₂ with 1 Zn for Ti in 16 formula units, made neutral, in the lowest arrangement found, stress-free", "what_changes": "what makes it neutral", "about": "These values are gathered from the members' own records, and the series may have further members that aren't given here. A pair of members is compared in the methods that have both. The methods disagree on it if two put it in opposite orders, each by more than any stated margin, and it's otherwise too close to tell if one is within that margin. Signs are counted likewise. A percentage is null where the mean size is within the margin. Agreement between methods doesn't show that they're right.", "quantities": [{"quantity": "the anatase phase's energy over the rutile one's, in meV per formula unit", "methods_and_checks": ["DFT in VASP at 0 K, in small ordered cells, from structures that the learned potential PET-MAD proposed. Each functional has its own relaxations, but for HSE06, which is on the r²SCAN+rVV10 structures. Of the checks against measurements that bear on such cells, r²SCAN+rVV10 passed none and missed 1, as the members' records say. A doped cell is one arrangement in one shape of cell, either of which can decide the sign of a change. Every method here puts undoped anatase, brookite and α-PbO₂-type TiO₂ below rutile, though all three are measured to lie above it."], "members": [{"member": "1 O vacancy", "r²SCAN+rVV10": 28.0, "PBEsol": -30.3, "LDA": 5.5, "HSE06": -68.3}, {"member": "1 W for Ti", "r²SCAN+rVV10": 33.2, "PBEsol": -26.1, "LDA": 4.9, "HSE06": -57.8}, {"member": "1 interstitial Zn", "r²SCAN+rVV10": 12.2, "PBEsol": -40.5, "LDA": -15.1, "HSE06": -72.9}, {"member": "2 F for O", "r²SCAN+rVV10": 26.3, "PBEsol": -33.7, "LDA": -4.6, "HSE06": -62.0}, {"member": "2 Sb for Ti", "r²SCAN+rVV10": 55.3, "PBEsol": -7.1, "LDA": 25.2, "HSE06": -36.8}, {"member": "2 Ta for Ti", "r²SCAN+rVV10": 17.5, "PBEsol": -42.7, "LDA": -14.0, "HSE06": -76.6}, {"member": "2 interstitial H", "r²SCAN+rVV10": 25.9, "PBEsol": -29.5, "LDA": -4.1, "HSE06": -56.3}], "agreement": {"margin": 1.5, "all methods": {"on_each_member's_sign": {"agree": 0, "disagree": 7}, "on_each_pair's_order": {"agree": 15, "disagree": 3, "too_close_to_tell": 3}}, "PBEsol against r²SCAN+rVV10": {"on_each_member's_sign": {"agree": 0, "disagree": 7}, "on_each_pair's_order": {"agree": 18, "disagree": 1, "too_close_to_tell": 2}, "mean_difference": -58.3, "mean_absolute_difference_as_percent_of_the_mean_size": 205.8, "mean_absolute_difference_in_changes_between_members_as_percent_of_their_mean_size": 24.8}, "LDA against r²SCAN+rVV10": {"on_each_member's_sign": {"agree": 3, "disagree": 4}, "on_each_pair's_order": {"agree": 18, "disagree": 0, "too_close_to_tell": 3}, "mean_difference": -28.7, "mean_absolute_difference_as_percent_of_the_mean_size": 101.1, "mean_absolute_difference_in_changes_between_members_as_percent_of_their_mean_size": 22.1}, "HSE06 against r²SCAN+rVV10": {"on_each_member's_sign": {"agree": 0, "disagree": 7}, "on_each_pair's_order": {"agree": 16, "disagree": 3, "too_close_to_tell": 2}, "mean_difference": -89.9, "mean_absolute_difference_as_percent_of_the_mean_size": 317.1, "mean_absolute_difference_in_changes_between_members_as_percent_of_their_mean_size": 39.4}}}, {"quantity": "the α-PbO₂-type phase's energy over the rutile one's, in meV per formula unit", "methods_and_checks": ["DFT in VASP at 0 K, in small ordered cells, from structures that the learned potential PET-MAD proposed. Each functional has its own relaxations, but for HSE06, which is on the r²SCAN+rVV10 structures. Of the checks against measurements that bear on such cells, r²SCAN+rVV10 passed none and missed 1, as the members' records say. A doped cell is one arrangement in one shape of cell, either of which can decide the sign of a change. Every method here puts undoped anatase, brookite and α-PbO₂-type TiO₂ below rutile, though all three are measured to lie above it."], "members": [{"member": "1 O vacancy", "r²SCAN+rVV10": 8.0, "PBEsol": 13.4, "LDA": 7.3, "HSE06": 26.8}, {"member": "1 W for Ti", "r²SCAN+rVV10": -13.2, "PBEsol": -9.2, "LDA": -13.7, "HSE06": 2.0}, {"member": "2 F for O", "r²SCAN+rVV10": -10.8, "PBEsol": -8.5, "LDA": -14.0, "HSE06": 5.0}, {"member": "2 Sb for Ti", "r²SCAN+rVV10": -16.0, "PBEsol": -12.6, "LDA": -19.8, "HSE06": 1.0}, {"member": "2 Ta for Ti", "r²SCAN+rVV10": -27.0, "PBEsol": -21.6, "LDA": -28.5, "HSE06": -10.8}], "agreement": {"margin": 1.5, "all methods": {"on_each_member's_sign": {"agree": 2, "disagree": 2, "too_close_to_tell": 1}, "on_each_pair's_order": {"agree": 8, "disagree": 0, "too_close_to_tell": 2}}, "PBEsol against r²SCAN+rVV10": {"on_each_member's_sign": {"agree": 5, "disagree": 0}, "on_each_pair's_order": {"agree": 9, "disagree": 0, "too_close_to_tell": 1}, "mean_difference": 4.1, "mean_absolute_difference_as_percent_of_the_mean_size": 27.3, "mean_absolute_difference_in_changes_between_members_as_percent_of_their_mean_size": 10.9}, "LDA against r²SCAN+rVV10": {"on_each_member's_sign": {"agree": 5, "disagree": 0}, "on_each_pair's_order": {"agree": 9, "disagree": 0, "too_close_to_tell": 1}, "mean_difference": -1.94, "mean_absolute_difference_as_percent_of_the_mean_size": 12.9, "mean_absolute_difference_in_changes_between_members_as_percent_of_their_mean_size": 12.1}, "HSE06 against r²SCAN+rVV10": {"on_each_member's_sign": {"agree": 2, "disagree": 2, "too_close_to_tell": 1}, "on_each_pair's_order": {"agree": 9, "disagree": 0, "too_close_to_tell": 1}, "mean_difference": 16.6, "mean_absolute_difference_as_percent_of_the_mean_size": 110.7, "mean_absolute_difference_in_changes_between_members_as_percent_of_their_mean_size": 11.2}}}]}